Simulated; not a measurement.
{"film": "amorphous In–Ga–Zn oxide (In:Ga:Zn = 2:1:1)", "defect": "an oxygen vacancy", "method": "Plane-wave PAW DFT in VASP 6.6.1, with the potentials In_d, Ga_d_GW, Zn, O and H, at 450 eV, in a periodic amorphous cell of about 72 metal atoms, made self-consistent at the one k-point (¼, ¼, ¼). Each run begins with a rough one in PBEsol, which in a charged cell gives a BRMIX warning, as it starts from neutral atoms. Every run is a single point at a structure that r²SCAN relaxed in our DFT code, in a cell that a learned potential had quenched. A defect's structure is a minimum from a search about one site. It needn't be the lowest there, nor its charge the stable one. The cell has one defect for about 100 O, and a uniform background cancels any charge. Its O are matched to the perfect film's by the least movement, which also names any vacant site, and a distance from the defect is from the nearest of that site and its H. r²SCAN and LAK are meta-GGAs, and HSE06 is a screened hybrid. A shift is a core electron's binding energy, as XPS sees it, less its element's mean in the perfect cell. An initial-state shift has no hole, and is that of the depth of r²SCAN's 1s level, for the metals too. A shift with the hole comes from the cost in total energy of taking an electron from one atom's O 1s, In 3d, Ga 2p or Zn 2p shell and out of the cell, while the valence electrons relax, without spin, and the atoms and the other core electrons are held. That cost less the 1s level's depth is set against its mean over eight O, or two atoms of that metal, drawn at random from the perfect cell, and the difference is added to the initial-state shift. A defect's cell is aligned with the perfect one on the levels of the half of the atoms that lie furthest from the defect. The atoms described are any hydroxyl's O, the nearest metal to any H on metal and, where electrons are trapped, the nearby metal or pair of metals whose spheres gain most s electrons in r²SCAN. Beside an H, those must also match the metals that hold the electrons in our DFT code. If that leaves no O or no metal, the most changed one is added, which is that within 4 Å whose 1s level the defect moves most, up or down. In, Ga and Zn count as bonded to O within 2.65, 2.35 and 2.5 Å, and to H within 2.45, 2.2 and 2.25, and H to O within 1.3.", "film's_making": "The film is modelled by 8 cubic, periodic and stoichiometric cells of 171 atoms, with no surface and no hydrogen of their own. A learned potential cooled each from a melt, at 10 K/ps from 1,900 to 700 K, at no pressure. r²SCAN relaxed the cells to zero pressure, though a cube keeps a shear stress of about 1 GPa, and aged them: it put a vacancy (neutral, and +2) or a proton at each O, or a hydride beside each metal atom, relaxed, undid that and relaxed again, and kept any form that was over 0.04 eV lower with no O–O or metal–metal bond. A wider search can still find lower ones. A sputtered or ALD film isn't made so, and its structure may differ.", "known_errors": "An initial-state shift can have the wrong sign beside a defect: in our first 450 or so defects, r²SCAN's hole added 0.4 to 1.0 eV at a hydroxyl, and took 0.3 to 1.0 eV from a metal with trapped electrons, 0.2 ± 0.1 from a hydride's metal and 0.1 ± 0.2 from an O beside a vacancy. Beside a charged defect that was alone, with no free carriers, the shifts would be roughly 0.2 eV higher for each positive charge and lower for each negative one, which can be 100% of them, and that isn't added. The few drawn atoms leave the zero of the shifts with a hole unsure by about 0.04 eV, or 8% of a shift of 0.5 eV. In five defects' cells, a cutoff of 600 eV or four k-points moved r²SCAN's shifts by at most 0.01 eV, or 2% of their mean size. Between gases, such shifts were within about 5% of those of PySCF with all electrons, though each metal had only two or three gases. No larger cell was tried, and no second code has repeated a film.", "lab_check": "Against hydroxyls' measured O 1s shifts in eight crystalline hydroxides and oxyhydroxides, r²SCAN's were 14% (0.16 eV) off on average, mostly too small, which passes our bar of 25%. LAK's and HSE06's were 12% off. In amorphous InGaZnO₄, ZnGa₂O₄ and ZnAl₂O₄, seven separations of O 1s from a metal's line, less the same in that metal's own oxide, were 92% (0.23 eV) off in r²SCAN, which misses that bar, though the sources themselves scatter by 0.1 to 0.3 eV. The shifts of metal–metal bonds in GaSe and InSe had the right sign and were 33% too small, but are too few for a test. No shift at a vacancy or a hydride was checked.", "series": "XPS shifts: oxygen vacancies in amorphous In–Ga–Zn oxide (In:Ga:Zn = 2:1:1)", "cell": {"name": "cell 1, site 144", "atoms_with_no_defect": "In36 Ga18 Zn18 O99", "side_Å": 13.07, "film's_density_g/cm³": 6.1}, "charge": "0", "metals_about_the_vacant_site_in_the_perfect_film": "In3Zn", "atoms_within_4_Å_of_the_defect_or_described_below,_by_their_numbers_in_this_cell,_xyz_in_Å": "the vacant site: 0.00 0.00 0.00; Zn 55: 0.46 0.70 -1.48; In 17: -1.66 -0.59 -0.50; In 20: -0.83 1.61 1.28; In 3: 1.87 -1.59 0.82; O 101: -1.91 0.02 2.10; O 133: 0.55 -0.66 -2.86; O 88: 0.97 2.62 1.21; O 120: 2.13 1.70 -1.44; O 113: -1.90 -2.51 0.14; O 123: 0.57 -1.89 2.46; O 87: 2.88 -1.31 -1.04; O 137: -0.80 1.83 -2.69; O 155: 2.91 -0.04 1.75; O 127: -3.37 0.61 0.06; Zn 57: 1.41 -2.36 -2.15; O 131: -2.27 -0.98 -2.47; O 108: 1.10 -3.33 -0.26; O 80: -1.67 3.11 0.09; Zn 68: -1.17 -1.35 3.27; Zn 54: -0.85 3.38 -1.55", "atoms": [{"line": "O 1s of atom 155", "is": "the most changed O within 4 Å", "neighbours_(and_how_many_O_each_metal_has)": "Ga at 1.82 Å (4 O), In at 2.08 Å (5 O), In at 2.23 Å (6 O)", "from_the_defect_Å": 3.39, "in_the_perfect_film": "Ga at 1.82 Å (4 O), In at 2.11 Å (5 O), In at 2.23 Å (6 O)", "moved_from_there_Å": 0.02, "initial-state_shift_in_r²SCAN_eV": 0.06, "of_which_the_change_from_the_perfect_film_eV": 0.19, "shift_with_the_hole_eV": {"r²SCAN": 0.13, "LAK": 0.16, "HSE06": 0.13}}, {"line": "In 3d of atom 17", "is": "a metal with a share of the trapped electrons", "neighbours": "O at 2.03, 2.10 and 2.16 Å; nearest metal Zn at 2.67 Å", "from_the_defect_Å": 1.83, "in_the_perfect_film": "O at 2.00, 2.07, 2.09, 2.13 and 2.56 Å; nearest metal In at 3.13 Å", "moved_from_there_Å": 0.33, "s_electrons_gained_in_r²SCAN": 0.1, "initial-state_shift_in_r²SCAN_eV": 0.17, "of_which_the_change_from_the_perfect_film_eV": 0.2, "shift_with_the_hole_eV": {"r²SCAN": -0.36, "LAK": -0.37, "HSE06": -0.39}}], "other_atoms_within_4_Å": {"columns": "the atom (and its neighbours), its distance from the defect in Å, its initial-state shift in r²SCAN, and the change in that from the perfect film, in eV", "rows": ["Zn 55 (3 O, was 4 O) 1.71 0.80 1.02", "In 20 (4 O, was 5 O) 2.22 0.42 0.33", "In 3 (5 O) 2.59 0.37 0.32", "O 101 (InGaZn, was In2GaZn) 2.84 -0.11 0.01", "O 133 (InGaZn2) 2.99 -0.29 -0.02", "O 88 (In2Ga) 3.04 -0.11 0.07", "O 120 (In3Zn) 3.08 -0.08 -0.02", "O 113 (In3) 3.15 -0.38 0.04", "O 123 (In2Zn) 3.15 -0.02 0.19", "O 87 (In2Zn2) 3.33 -0.04 0.12", "O 137 (GaZn2) 3.35 -0.05 0.17", "O 127 (In2Ga) 3.42 -0.18 -0.14", "Zn 57 (5 O) 3.49 -0.21 0.00", "O 131 (In2Ga) 3.50 -0.35 -0.15", "O 108 (In2GaZn) 3.51 0.31 0.07", "O 80 (InGaZn) 3.54 0.15 0.10", "Zn 68 (4 O) 3.72 -0.36 0.10", "Zn 54 (3 O) 3.81 0.48 0.06"]}, "initial-state_shifts_in_r²SCAN_of_the_cell's_98_O": {"mean_change_from_the_perfect_film_of_the_13_within_4_Å_eV": 0.05, "greatest_eV": {"here": 0.98, "at_the_same_sites_in_the_perfect_film": 1.03}, "number_over_+0.8_eV": {"here": 1, "at_the_same_sites_in_the_perfect_film": 1}}, "mean_seconds_for_one_hole_on_16_vCPUs,_with_the_last_two_starting_from_r²SCAN's_orbitals": {"the start in PBEsol": 190, "r²SCAN": 316, "LAK": 368, "HSE06": 1960}, "run_times": ["r²SCAN ground state, with core levels and field gradients, in VASP, 2 runs (170 to 171 atoms): 657 to 925 s each on 16 vCPUs (AMD EPYC, Intel Xeon).", "single points with a core hole in r²SCAN, then LAK, then HSE06, in VASP, 2 runs (170 atoms): 2,747 to 2,925 s each on 16 vCPUs (Intel Xeon).", "LAK ground state, with core levels and field gradients, in VASP (170 atoms): 1,027 s on 16 vCPUs (Intel Xeon).", "HSE06 ground state, with core levels and field gradients, in VASP (170 atoms): 1,922 s on 16 vCPUs (Intel Xeon)."]}